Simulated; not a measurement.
{"formula": "TaAl7", "space_group": "Fm-3m", "property": "optical response and colour of a metal", "method": {"name": "r²SCAN", "program": "dft", "known_error": "In our tests on 21 metals, its reflectance near 633 nm missed the measured one by 4 percentage points in the median, but by 19 to 28 in copper, TiN and AuAl₂, and in an earlier test by 38 in VN."}, "notes": ["The spectrum is that of independent particles, without local fields or spin–orbit coupling. The free electrons' damping isn't calculated, but taken as 0.1 eV. The transitions between bands are smeared by 0.1 eV, and their lifetimes, which would smooth peaks and dips, are left out.", "A reflectance is a flat surface's at normal incidence, and the colour is that of its mirror reflection in daylight. They and ε are means over polarisations. The film is free-standing and has that mean ε, and the sunlight is AM1.5G. The sphere is far smaller than the wavelength, and a value for a range is a mean over photon energy. The dip is the lowest clear local minimum from 390 to 750 nm, and its place is only rough.", "The lowest plasmon is taken as the first energy at which ε₁ rises through zero with an ε₂ under 2, or under 5 if that zero is sharp. The strongest peak of energy loss can lie far higher. Over 8 eV ε₁ often grazes zero, so the plasmon can be many eV wide, and another zero could have counted. Its energy hasn't been tested against measurement."], "structure": {"cell": {"a": 7.998}, "sites": [["Ta", "4a", 0, 0, 0], ["Al", "4b", 0.5, 0.5, 0.5], ["Al", "24d", 0, 0.25, 0.25]], "relaxed_in": "r²SCAN", "starting_structure": "a calculated one from the Alexandria database"}, "values": {"unscreened_plasma_energy_of_free_electrons_eV": 5.27, "lowest_plasmon_eV": 17.03, "interband_onset_eV": null, "reflectance_percent": {"450 nm": 62, "550 nm": 66, "633 nm": 75, "650 nm": 76}, "permittivity_at_633_nm": {"ε1": -20, "ε2": 21}, "dip_in_reflectance": {"wavelength_nm": 420, "reflectance_percent": 60}, "interband_ε2": {"0.5 eV": 253, "0.75 eV": 195, "1 eV": 71, "1.25 eV": 36, "1.5 eV": 28, "2 eV": 20, "3 eV": 19, "5 eV": 8.3}, "plasmonic_quality_−ε1/ε2_at_633_nm": 0.95, "colour_CIELAB": {"L*": 86, "a*": 4, "b*": 5, "C*": 7}, "sunlight_absorbed_by_an_opaque_piece_percent": 23, "daylight_through_a_10_nm_film_percent": 20, "absorption_of_a_small_sphere_in_water_um2_per_um3": {"400 to 700 nm": 12, "700 to 1350 nm": 1.9}, "mean_interband_ε2_from_800_to_2500_nm": 107}, "ground_state": {"method": "r²SCAN", "program": "dft", "energy_above_hull_meV_per_atom": 124, "magnetic_order": "none"}, "notes_on_the_results": {"notes": ["With the transitions between bands, the lowest plasmon lies at 17.03 eV, where the mean ε₁ rises through zero and ε₂, with the free electrons' part, is 0.12.", "The mean ε₂ of the transitions between bands is already over 1 at 0.3 eV, the lowest energy that is looked at, so no onset is given. A clear window, in which it stays under 1 just above the plasmon, is looked for only where the plasmon lies under 5 eV.", "The absorption of a small sphere of it in water has no strong, clear peak between 0.5 and 5 eV, but rises to 39 μm² per μm³ by 5 eV. The sphere's plasmon needs ε₁ near −3.5 and a small ε₂."]}, "run_times": {"this_property": ["r²SCAN single point with independent-particle optics (8 atoms, 8×8×8 k-mesh, 62 bands, k·p interpolation between the k-points): 27 s on 4 vCPUs (Intel Xeon)."]}}